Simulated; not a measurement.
{"formula": "HfZr4", "space_group": "Imma", "property": "electric field gradients and quadrupole couplings", "method": {"name": "r²SCAN", "program": "dft", "known_error": "In our tests on 74 crystals, 83 quadrupole couplings of various elements lay typically 10% from the measured ones, and within 25% four times in five, though small ones can be far off."}, "notes": ["The gradients are for atoms at rest. Vzz is the tensor's principal value of largest size. A coupling is the size of eQVzz/h, for the isotope's tabulated quadrupole moment Q (Stone, IAEA, INDC(NDS)-0833, 2021). A site's number counts its element's sites in the structure's order.", "Spin–orbit coupling is left out, which can move the gradients at and beside Hf. In our tests it moved some heavy elements' by next to nothing, and Bi's in Bi₂Se₃ by over half."], "caution": "Some of these results are doubtful; see the notes after them.", "structure": {"cell": {"a": 4.916, "b": 6.281, "c": 14.908}, "sites": [["Hf", "4e", 0, 0.25, 0.3956], ["Zr", "4a", 0, 0, 0], ["Zr", "4e", 0, 0.25, 0.6021], ["Zr", "8h", 0, 0.0005, 0.2026]], "relaxed_in": "r²SCAN", "starting_structure": "a calculated one from the Alexandria database"}, "values": {"sites": {"Hf": {"Vzz_1e21_V_per_m2": 7.81, "asymmetry": 0.47, "Vzz_axis": "along c (towards a neighbouring Zr)", "isotope": "177Hf", "quadrupole_coupling_size_MHz": 637, "highest_NQR_line_MHz": 133}, "Zr1": {"Vzz_1e21_V_per_m2": 9.13, "asymmetry": 0.56, "isotope": "91Zr", "quadrupole_coupling_size_MHz": 38.9, "highest_NQR_line_MHz": 11.1}, "Zr2": {"Vzz_1e21_V_per_m2": 3.17, "asymmetry": 0.58, "isotope": "91Zr", "quadrupole_coupling_size_MHz": 13.5, "highest_NQR_line_MHz": 3.83}, "Zr3": {"Vzz_1e21_V_per_m2": -4.79, "asymmetry": 0.87, "isotope": "91Zr", "quadrupole_coupling_size_MHz": 20.4, "highest_NQR_line_MHz": 5.51}}}, "ground_state": {"method": "r²SCAN", "program": "dft", "energy_above_hull_meV_per_atom": 56, "magnetic_order": "none"}, "notes_on_the_results": {"notes": ["At Zr1, Zr2 and Zr3, a coarser mesh of k-points may change the gradient by up to a quarter, or by 0.04 × 10²¹ V/m² where it is small.", "Where the asymmetry is near 1, Vzz's sign and axis say little."]}, "run_times": {"this_property": ["r²SCAN single point with electric field gradients, 2 runs (10 atoms): 19 s (972 k-points) and 29 s (1,920 k-points) on 16 vCPUs (AMD EPYC)."]}}